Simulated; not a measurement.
{"series": "Sb on B's site in different crystals", "what_changes": "the host, in order of its band gap", "about": "These values are gathered from the members' own records, and the series may have further members that aren't given here. A pair of members is compared in the methods that have both. The methods disagree on it if two put it in opposite orders, each by more than any stated margin, and it's otherwise too close to tell if one is within that margin. Signs are counted likewise. A percentage is null where the mean size is within the margin. Agreement between methods doesn't show that they're right.", "quantities": [{"quantity": "the donor level, at which it stops being positive, in eV below the conduction-band bottom", "methods_and_checks": ["Each member is one guest atom in a supercell at one k-point, corrected for the cell's size, and usually by a larger cell in r²SCAN, which in narrow gaps has four. With VASP its structures were searched for in PBEsol and relaxed in r²SCAN, with rVV10 where that is named. The hybrids HSE06 and DD-RSH-CAM, in our DFT code, start mainly from those and from each other's, and r²SCAN's levels are set against HSE06's band edges, so the three aren't independent. Spin–orbit coupling is left out. Where an element has several sites, members may be on different ones. A value that isn't settled is left out, and the members' own records have further doubts. On 104 measured levels r²SCAN was 14% of the gap off on average, which passed our mark. It missed on 3d metals on a site and in Ge. On 105 measured levels HSE06 was 13% of the gap off on average, which passed our mark. It missed on 3d metals on a site, on interstitials and in Ge. On 98 measured levels DD-RSH-CAM was 16% of the gap off on average, which passed our mark. It missed on 3d metals on a site, on interstitials, in Ge, on single acceptors, on interstitial hydrogen and on 3d metals. The tests of the method as it's run here weren't blind: the calculation, and our rules for which values count, were refined after results on those cases had been seen, though nothing was fitted to them. In earlier blind tests against measurement, all three passed our mark on hydrogen and missed it on single donors, and r²SCAN passed it on 3d metals and missed it on single acceptors. A level in the gap is never negative, so the tally of signs says nothing here."], "members": [{"member": "BAs (F-43m)", "r²SCAN": 0.42, "HSE06": 0.41, "DD-RSH-CAM": 0.42}, {"member": "BP (F-43m)", "note": "It isn't settled in HSE06.", "r²SCAN": 0.42, "DD-RSH-CAM": 0.47}, {"member": "Al7BN8 (Cm)", "note": "It is (+2/0) in HSE06 and DD-RSH-CAM.", "r²SCAN": 2.34, "HSE06": 2.42, "DD-RSH-CAM": 2.64}, {"member": "BN (P6_3/mmc)", "r²SCAN+rVV10": 4.8, "HSE06": 4.82, "DD-RSH-CAM": 5.33}, {"member": "BN (F-43m)", "r²SCAN": 1.02, "HSE06": 1.14, "DD-RSH-CAM": 1.35}], "agreement": {"margin": 0.05, "all methods": {"on_each_member's_sign": {"agree": 5, "disagree": 0}, "on_each_pair's_order": {"agree": 8, "disagree": 0, "too_close_to_tell": 1}}, "r²SCAN against DD-RSH-CAM": {"on_each_member's_sign": {"agree": 4, "disagree": 0}, "on_each_pair's_order": {"agree": 5, "disagree": 0, "too_close_to_tell": 1}, "mean_difference": -0.17, "mean_absolute_difference_as_percent_of_the_mean_size": 13.9, "mean_absolute_difference_in_changes_between_members_as_percent_of_their_mean_size": 16.4}, "HSE06 against DD-RSH-CAM": {"on_each_member's_sign": {"agree": 4, "disagree": 0}, "on_each_pair's_order": {"agree": 6, "disagree": 0}, "mean_difference": -0.238, "mean_absolute_difference_as_percent_of_the_mean_size": 9.8, "mean_absolute_difference_in_changes_between_members_as_percent_of_their_mean_size": 9.4}}}, {"quantity": "the acceptor level, at which it turns negative, in eV above the valence-band top", "methods_and_checks": ["Each member is one guest atom in a supercell at one k-point, corrected for the cell's size, and usually by a larger cell in r²SCAN, which in narrow gaps has four. With VASP its structures were searched for in PBEsol and relaxed in r²SCAN, with rVV10 where that is named. The hybrids HSE06 and DD-RSH-CAM, in our DFT code, start mainly from those and from each other's, and r²SCAN's levels are set against HSE06's band edges, so the three aren't independent. Spin–orbit coupling is left out. Where an element has several sites, members may be on different ones. A value that isn't settled is left out, and the members' own records have further doubts. On 104 measured levels r²SCAN was 14% of the gap off on average, which passed our mark. It missed on 3d metals on a site and in Ge. On 105 measured levels HSE06 was 13% of the gap off on average, which passed our mark. It missed on 3d metals on a site, on interstitials and in Ge. On 98 measured levels DD-RSH-CAM was 16% of the gap off on average, which passed our mark. It missed on 3d metals on a site, on interstitials, in Ge, on single acceptors, on interstitial hydrogen and on 3d metals. The tests of the method as it's run here weren't blind: the calculation, and our rules for which values count, were refined after results on those cases had been seen, though nothing was fitted to them. In earlier blind tests against measurement, all three passed our mark on hydrogen and missed it on single donors, and r²SCAN passed it on 3d metals and missed it on single acceptors. A level in the gap is never negative, so the tally of signs says nothing here."], "members": [{"member": "BAs (F-43m)", "note": "None is counted, though there may be one, in each method."}, {"member": "BP (F-43m)", "note": "None is counted, though there may be one, in r²SCAN and DD-RSH-CAM. It isn't settled in HSE06."}, {"member": "Al7BN8 (Cm)", "note": "It is (0/−2) in each method.", "r²SCAN": 4.17, "HSE06": 3.99, "DD-RSH-CAM": 4.58}, {"member": "BN (P6_3/mmc)", "note": "It is (0/−2) in each method.", "r²SCAN+rVV10": 4.89, "HSE06": 4.94, "DD-RSH-CAM": 5.81}, {"member": "BN (F-43m)", "note": "None is counted, though there may be one, in each method."}], "agreement": {"margin": 0.05, "all methods": {"on_each_member's_sign": {"agree": 2, "disagree": 0}, "on_each_pair's_order": {"agree": 1, "disagree": 0}}, "DD-RSH-CAM against HSE06": {"on_each_member's_sign": {"agree": 2, "disagree": 0}, "on_each_pair's_order": {"agree": 1, "disagree": 0}, "mean_difference": 0.73, "mean_absolute_difference_as_percent_of_the_mean_size": 16.3, "mean_absolute_difference_in_changes_between_members_as_percent_of_their_mean_size": 29.5}}}, {"quantity": "formation energy from the elements at 0 K, with the Fermi level in mid-gap, in eV", "methods_and_checks": ["The guest comes from its element at 0 K, and any atom that it replaces returns to its own, so no compound limits their chemical potentials. The Fermi level is in the middle of HSE06's gap, and each method has its own lowest charge there. The elements have r²SCAN's structures and magnetic orders in each method, but for weak moments and moves worth under 0.05 eV, and any change that r²SCAN found in a larger supercell is added in each. Unless it's noted otherwise, the r²SCAN and rev-vdW-DF2 values are VASP's, shifted by our DFT code's difference from it on single points in r²SCAN. The HSE06 value comes from the same code and supercells as its levels, with no dispersion forces. The rev-vdW-DF2 value comes from single points in VASP on r²SCAN's structures and spins, at each charge within 0.5 eV of the lowest in r²SCAN. HSE06's and rev-vdW-DF2's formation energies haven't been checked against measurements."], "members": [{"member": "BAs (F-43m)", "note": "The charge in mid-gap is +2 in r²SCAN, +2 in HSE06, +1 in rev-vdW-DF2.", "r²SCAN": 5.5, "HSE06": 5.33, "rev-vdW-DF2": 5.43}, {"member": "BP (F-43m)", "note": "The charge in mid-gap is +2 in r²SCAN, +1 in rev-vdW-DF2.", "r²SCAN": 6.45, "rev-vdW-DF2": 6.45}, {"member": "Al7BN8 (Cm)", "note": "The charge in mid-gap is +2 in r²SCAN, +2 in HSE06, 0 in rev-vdW-DF2.", "r²SCAN": 3.46, "HSE06": 3.49, "rev-vdW-DF2": 3.79}, {"member": "BN (P6_3/mmc)", "r²SCAN+rVV10": 6.57, "HSE06": 6.87, "rev-vdW-DF2": 6.51}, {"member": "BN (F-43m)", "r²SCAN": 13.82, "HSE06": 13.76, "rev-vdW-DF2": 14.08}], "agreement": {"margin": 0.1, "all methods": {"on_each_member's_sign": {"agree": 5, "disagree": 0}, "on_each_pair's_order": {"agree": 9, "disagree": 0}}, "r²SCAN against rev-vdW-DF2": {"on_each_member's_sign": {"agree": 4, "disagree": 0}, "on_each_pair's_order": {"agree": 6, "disagree": 0}, "mean_difference": -0.13, "mean_absolute_difference_as_percent_of_the_mean_size": 2.2, "mean_absolute_difference_in_changes_between_members_as_percent_of_their_mean_size": 4.6}, "HSE06 against rev-vdW-DF2": {"on_each_member's_sign": {"agree": 4, "disagree": 0}, "on_each_pair's_order": {"agree": 6, "disagree": 0}, "mean_difference": -0.09, "mean_absolute_difference_as_percent_of_the_mean_size": 3.6, "mean_absolute_difference_in_changes_between_members_as_percent_of_their_mean_size": 7.0}}}]}